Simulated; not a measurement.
{"title": "Diffusion of Rh through TaB₂, by Ta vacancies", "series": ["Guests in TaB₂, on the Ta site", "Rh in conducting borides, oxides and phosphides, on a metal's site"], "method": "Plane-wave PAW DFT in our DFT code, in a neutral periodic cell of the ideal crystal, of fixed size, at 0 K, with no zero-point energy or spin–orbit coupling. The learned potentials PET-MAD-S 1.6 and PET-OMat-S 1.0 proposed starting structures, and give none of the values. r²SCAN relaxed them with quicker settings: a 2×2×2 k-mesh, a smearing of 0.2 eV, coarser grids, larger cores for a host's late metals, and plane waves that fade out around 390 eV. r²SCAN's energies are single points at those structures, on a 6×6×5 mesh (interpolated from a coarser one) with that cutoff at 450 eV and a search for lower electronic and magnetic states, and are extrapolated from a smearing of 0.1 eV to none. PBEsol, RPBE and optB86b-vdW gave single points on the coarse mesh, with spin only where r²SCAN has moments and with those structures stretched to each one's own lattice, and take r²SCAN's correction for the mesh. Tantalum has 13 valence electrons.", "search": "As the barrier was high, each potential led a search of its own. In the one that is kept, the potential found 30 forms and tried 230 paths between them. Over both, r²SCAN made 49 relaxations, screened the saddles that could matter by single points, and made 26 climbing-image elastic bands, from bent starts. No saddle's vibrations were calculated. The search allows one vacancy, within 5.6 Å of the guest, and at most one host atom on a wrong site, so it leaves out clusters of vacancies. This is diffusion through the perfect lattice, while in a real film grain boundaries are often much faster.", "definitions": "The migration barrier is the highest saddle of the lowest path found on which the guest can travel without end, over the defect's lowest form. The pair has to travel as a whole, so the vacancy must also get round the guest, or leave it and come back. A binding energy is positive where the two attract. The activation energies are the highest saddle over the lone guest on its site, with and without the cost of making the vacancy, and hold at low temperature while few guests are paired. But where a vacancy costs less than the binding energy, most guests on these sites are paired in equilibrium, so the one with equilibrium vacancies counts from the pair, and equals the migration barrier. Clusters aren't allowed for. A guest that prefers another sort of site has to pay that difference too. A removed host atom joins its own pure element (body-centred cubic Ta; α-rhombohedral B), so energies for different sites aren't for one equilibrium. A relaxation volume is by how much the defect would swell the crystal at a fixed shape (which the bulk modulus also assumes), and directions are on the conventional cell's three axes.", "known_errors": "Against measurements, the main method's activation energies with equilibrium vacancies, taken at a pure element's chemical potential or midway between the two and not at these records' narrower limits, were 51% off on average (2.25 eV, and at worst 101% too high, for Mo in MoSi₂) for 10 cases in TiC, ZrC, NbC, NiAl, MoSi₂, TiSi₂, CoSi₂ and TiN, and 9 were too high. That misses our mark for the values. The other functionals erred alike. The cell's size and the search's limits explain a part. The rest, which wasn't tested, is probably that real samples are off stoichiometry, and diffuse by clusters of defects or along boundaries. So diffusion in a real film may be many decades faster. The barrier wasn't checked apart from the other terms. In tests, a final mesh 1.6 times as dense moved 9 barriers by 0.01 eV on average (0.4% of their size, and 0.03 eV at most), and 21 vacancies' formation energies by 0.03 eV on average (1.4% of their size, and 0.13 eV at most). Cells of twice the size moved 14 barriers by 0.09 eV on average (3.0% of their size, and 0.39 eV at most), and 12 vacancies' formation energies by 0.07 eV on average (2.3% of their size, and 0.29 eV at most). VASP in our DFT code's place moved 7 barriers by 0.01 eV on average (0.3% of their size, and 0.02 eV at most), and 4 vacancies' formation energies by 0.01 eV on average (0.3% of their size, and 0.02 eV at most). The search can miss a lower path or form. Of 53 routes that a test searched again, twice as hard and with other potentials, 4 ended with a saddle or a resting form over 0.1 eV lower, and 2 with one that much higher, by up to 23% of the barrier. Binding energies are less sure in proportion. The denser mesh moved 7 of them by 0.03 eV on average (9% of their size, and 0.06 eV at most), and the larger cells moved 10 by 0.04 eV (10%, and 0.14 eV at most).", "doubts": ["Some of these results are doubtful; see the notes after them."], "host": {"name": "TaB₂", "structure": "AlB₂ type", "space_group": "P6/mmm (191)", "r²SCAN lattice constants, Å": [3.09, 3.09, 3.304], "r²SCAN bulk modulus, GPa": 315, "supercell": "192 sites, at least 12.36 Å from their images", "formation energy, eV per atom": {"r²SCAN": -0.68, "PBEsol": -0.71, "RPBE": -0.63, "optB86b-vdW": -0.66}, "r²SCAN mean Bader charges, e": {"Ta": 1.52, "B": -0.76}}, "values": {"migration barrier, eV": {"r²SCAN": 4.7, "PBEsol": 4.91, "RPBE": 4.5, "optB86b-vdW": 4.56}, "vacancy's formation energy, eV": {"against pure Ta": {"r²SCAN": 0.17, "PBEsol": 0.76, "RPBE": 0.18, "optB86b-vdW": 0.42}}, "binding energy of the lowest pair, eV": {"r²SCAN": 0.0, "PBEsol": -0.01, "RPBE": -0.01, "optB86b-vdW": -0.02}, "activation energy at a fixed concentration of vacancies, eV": {"r²SCAN": 4.7, "PBEsol": 4.92, "RPBE": 4.51, "optB86b-vdW": 4.57}, "r²SCAN binding energy of a pair 5.35 Å apart, eV": 0.0, "the path's highest hop that moves the guest": {"in which": "the guest moves 1.75 Å", "its top over the lowest pair, eV": {"r²SCAN": 1.42, "PBEsol": 1.52, "RPBE": 1.39, "optB86b-vdW": 1.38}}, "directions": "That barrier is for travel within the (0 0 1) plane or any equivalent. A vacancy that goes further than 5.6 Å from the guest wasn't tried, and might open more directions at that barrier.", "migration barrier in all three dimensions (an upper bound), eV": {"r²SCAN": 6.97, "PBEsol": 7.28, "RPBE": 6.6, "optB86b-vdW": 6.8}, "agreement": "r²SCAN, PBEsol, RPBE and optB86b-vdW put the migration barrier from 4.50 to 4.91 eV, a spread of 9% of r²SCAN's value."}, "rates": {"about": "Each is log₁₀ of a rate in s⁻¹, as ν exp(−E/kT) with that functional's energy. ν is 3.6 THz, the frequency in a sine-shaped well of the limiting hop's r²SCAN height, length and mass. That leaves out the entropy and the number of equivalent hops, which can add two or more decades, and an error of 0.1 eV is 0.75 decades at 400 °C.", "one pair's passages over the highest saddle": {"100 °C": {"r²SCAN": -50.9, "PBEsol": -53.8, "RPBE": -48.2, "optB86b-vdW": -49.0}, "400 °C": {"r²SCAN": -22.6, "PBEsol": -24.2, "RPBE": -21.1, "optB86b-vdW": -21.6}, "800 °C": {"r²SCAN": -9.5, "PBEsol": -10.5, "RPBE": -8.6, "optB86b-vdW": -8.9}}}, "the lowest form, in r²SCAN": {"form": "The guest is on a site of Ta, 0.59 Å from its centre. Empty site: Ta (5.4 Å from the guest).", "guest's nearest atoms' distances, Å": {"B": [2.14, 2.14, 2.14, 2.14, 2.15, 2.16]}, "guest's Bader charge, e": -0.15, "guest's Bader volume, Å³": 13.3, "guest's moment, μB": 0.0, "relaxation volume, Å³": -2.0, "atoms around the guest (x y z from it, Å)": "B 1.58 0.91 1.12; B 0.00 1.83 1.12; B 1.58 -0.92 1.12; B -1.59 0.91 1.12; B -1.58 -0.92 1.12; B 0.00 -1.85 1.12; Ta 0.00 -0.01 2.79; B 0.00 1.76 -2.24; B 1.52 0.88 -2.24; B 1.51 -0.88 -2.24; B -1.53 0.88 -2.24; B -1.52 -0.88 -2.24; B 0.00 -1.77 -2.24; Ta 3.08 0.00 -0.61; Ta 1.54 2.67 -0.61; Ta -1.55 2.67 -0.61; Ta -3.09 0.00 -0.61; Ta 1.53 -2.68 -0.61; Ta -1.54 -2.68 -0.61"}, "the highest saddle, in r²SCAN": {"on a hop in which": "an atom of Ta moves 3.07 Å", "that atom's nearest atoms' distances, Å": {"B": [2.08, 2.08, 2.33, 2.33, 2.38, 2.38, 2.51, 2.51], "Rh": [2.66]}, "guest's nearest atoms' distances, Å": {"B": [2.1, 2.1, 2.26, 2.26, 2.31, 2.31, 2.68, 2.68], "Ta": [2.66, 2.66, 2.68]}, "guest's Bader charge, e": -0.35, "guest's Bader volume, Å³": 13.3, "guest's moment, μB": 0.0, "relaxation volume, Å³": 4.4, "atoms around the guest (x y z from it, Å)": "B 0.04 1.17 -1.75; B 0.04 1.17 1.75; B -1.48 0.21 -1.70; B -1.48 0.21 1.70; B 1.56 0.21 -1.69; B 1.56 0.21 1.69; Ta -1.56 2.15 0.00; Ta 0.23 -2.65 0.00; Ta 1.64 2.13 0.00; B -1.41 -1.62 -1.61; B -1.41 -1.62 1.61; B 1.54 -1.61 -1.70; B 1.54 -1.61 1.70; Ta -2.98 -0.70 0.00; Ta 3.02 -0.73 0.00; B 0.04 -2.46 -2.06; B 0.04 -2.46 2.06; B 0.04 2.94 -1.67; B 0.04 2.94 1.67; Ta 0.04 -0.64 -3.44; Ta 0.04 -0.64 3.44"}, "path": {"about": "Energies here are r²SCAN's with the quicker settings, over form A, which is the lowest with the final ones. These hops can be repeated without end, and each round advances the guest by 1.55 Å along [1 1 0] on average.", "forms": {"A": {"energy, eV": 0.0, "form": "The guest is on a site of Ta, 0.59 Å from its centre. Empty site: Ta (5.4 Å from the guest)."}, "B": {"energy, eV": 0.16, "form": "The guest is on a site of Ta, 0.67 Å from its centre. Empty site: Ta (2.4 Å from the guest)."}}, "hops": [{"from": "B", "to": "B", "in which": "an atom of Ta moves 3.07 Å", "top, eV": 4.65}, {"from": "B", "to": "B", "in which": "the guest moves 1.75 Å", "top, eV": 1.38}]}, "notes_on_the_results": {"doubts": ["In r²SCAN this ideal crystal would gain by forming vacancies at any chemical potentials, so a real one probably differs from it, and nothing is given for an equilibrium.", "A host atom's hop limits the path, and atoms can take wrong sites well under its top. Cycles with two host atoms on wrong sites weren't tried, so the barrier is an upper bound."]}, "run_times": ["r²SCAN relaxation of the perfect supercell, in our DFT code (192 atoms): 106 s on 16 vCPUs (AMD EPYC).", "r²SCAN single points at the full cutoff, on the fine mesh with a search for lower electronic states, and on the coarse mesh, in our DFT code, 2 runs (191 to 192 atoms): 583 to 619 s each on 16 vCPUs (AMD EPYC).", "single points in PBEsol, RPBE, optB86b-vdW, in our DFT code, 2 runs (191 to 192 atoms): 155 to 169 s each on 8 vCPUs (AMD EPYC).", "relaxations of a reference crystal or molecule in each functional, in our DFT code, 8 runs (1 to 36 atoms): 5 to 37 s each on 8 vCPUs (AMD EPYC).", "a search for forms and paths with the learned potential PET-OMat-S 1.0, which only proposes structures (191 atoms): 1,212 s on 8 vCPUs (Intel Xeon).", "a stretch of the search for the lowest path, which is many r²SCAN relaxations and elastic bands, in our DFT code, 2 runs (191 atoms): 141 to 893 s each on one H100.", "a search for forms and paths with the learned potential PET-MAD-S 1.6, which only proposes structures (191 atoms): 7,310 s on 8 vCPUs (AMD EPYC).", "r²SCAN single points at the full cutoff, on the fine mesh with a search for lower electronic states, and on the coarse mesh, in our DFT code, 6 runs (191 to 192 atoms): 35 to 51 s each on one H100.", "single points in PBEsol, RPBE, optB86b-vdW, in our DFT code, 2 runs (191 to 192 atoms): 15 to 33 s each on one H100.", "a search for single sites' forms with the learned potential PET-OMat-S 1.0, which only proposes structures, 2 runs (191 to 192 atoms): 100 to 785 s each on 4 vCPUs (AMD EPYC, Intel Xeon).", "r²SCAN relaxations of one site, in our DFT code, 2 runs (191 to 192 atoms): 107 to 592 s each on 8 vCPUs (AMD EPYC, AMD EPYC 9755)."]}